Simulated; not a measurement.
{"formula": "Sr4ZrN4", "space_group": "P-1", "property": "Seebeck coefficient against doping and temperature", "of": {"carriers": "electrons"}, "method": {"name": "Boltzmann equation at a constant relaxation time, on HSE06's bands with spin–orbit coupling, as our own script fitted them to its levels and r²SCAN's", "program": "The DFT code and BoltzTraP2 26.3.1", "known_error": "In our only tests with gaps over 1 eV in r²SCAN, on three oxides and TiCoSb, whose gaps reach 2.2 eV, it fell short of all 14 measured coefficients, typically by a third. Our checks add no k-points between the lines that a note describes, so a value can occasionally be off by several times what they show, above all where many bands cross near an edge, as in a supercell."}, "notes": ["Each mass is that of one parabolic band with as many electrons and the same conductivity or Seebeck coefficient.", "The values without an axis are for grains of all orientations side by side. In so low a symmetry the axes are the conductivity's principal ones, which are found anew at each doping and temperature.", "While one sign of carrier conducts, the coefficient depends on how the relaxation time changes with energy, and not on its length. The second set of values has scattering in proportion to the density of states, which in doped crystals missed measurements by more, nearly always falling short, and sometimes had the wrong sign.", "The highest power factor is sought among the dopings of 10¹⁷ to 10²¹ per cm³ that give the coefficient the carriers' own sign, and leave the Fermi level within 0.5 eV of the gap.", "Doping only moves the Fermi level in the static crystal's bands, which is crude at 10²¹ per cm³. Phonon drag and polarons are left out, and whether the crystal can be so doped or so heated isn't calculated.", "The remaining notes are on the crystal's structure and ground state.", "The gap in r²SCAN is typically 20 to 30% too narrow, by our tests."], "caution": "Some of these results are doubtful; see the notes after them.", "structure": {"cell": {"a": 6.48, "b": 6.47, "c": 9.686, "alpha": 79.84, "beta": 71.52, "gamma": 67.68}, "sites": [["Sr", "2i", 0.0199, 0.2693, 0.4283], ["Sr", "2i", 0.0934, 0.7552, 0.1794], ["Sr", "2i", 0.2624, 0.2518, 0.0181], ["Sr", "2i", 0.4546, 0.2338, 0.6059], ["Zr", "2i", 0.3481, 0.7156, 0.7595], ["N", "2i", 0.1391, 0.516, 0.804], ["N", "2i", 0.2037, 0.9718, 0.6159], ["N", "2i", 0.3235, 0.4826, 0.3692], ["N", "2i", 0.3399, 0.8691, 0.9347]], "relaxed_in": "r²SCAN", "starting_structure": "a calculated one from the Materials Project"}, "values": {"net_doping_per_cm3": [1e+18, 1e+19, 1e+20, 1e+21], "seebeck_coefficient_microvolt_per_K": {"300 K": [-370, -182, -56, null], "600 K": [-462, -268, -104, null], "900 K": [-516, -320, -142, null]}, "seebeck_coefficient_with_scattering_by_density_of_states_microvolt_per_K": {"300 K": [-323, -140, -32, null], "600 K": [-410, -218, -63, null], "900 K": [-461, -266, -92, null]}, "seebeck_coefficient_by_axis_microvolt_per_K": {"best conducting": {"300 K": [-370, -183, -56, null], "600 K": [-462, -268, -105, null], "900 K": [-518, -322, -145, null]}, "second": {"300 K": [-370, -183, -56, null], "600 K": [-463, -269, -105, null], "900 K": [-518, -322, -144, null]}, "third": {"300 K": [-369, -182, -54, null], "600 K": [-459, -265, -100, null], "900 K": [-512, -315, -136, null]}}, "conductivity_over_relaxation_time_1e18_per_ohm_m_s": {"300 K": [0.072, 0.71, 6.4, null], "600 K": [0.068, 0.67, 6.2, null], "900 K": [0.064, 0.64, 5.9, null]}, "conductivity_over_relaxation_time_by_axis_1e18_per_ohm_m_s": {"best conducting": {"300 K": [0.087, 0.86, 7.8, null], "600 K": [0.083, 0.82, 7.6, null], "900 K": [0.078, 0.78, 7.3, null]}, "second": {"300 K": [0.071, 0.7, 6.4, null], "600 K": [0.068, 0.67, 6.3, null], "900 K": [0.064, 0.64, 6.0, null]}, "third": {"300 K": [0.058, 0.57, 5.0, null], "600 K": [0.054, 0.53, 4.8, null], "900 K": [0.05, 0.5, 4.5, null]}}, "undoped_seebeck_coefficient_microvolt_per_K": {"900 K": -827}, "undoped_seebeck_coefficient_with_scattering_by_density_of_states_microvolt_per_K": {"900 K": -985}, "undoped_seebeck_coefficient_by_axis_microvolt_per_K": {"best conducting": {"900 K": -824}, "second": {"900 K": -840}, "third": {"900 K": -816}}, "undoped_conductivity_over_relaxation_time_1e18_per_ohm_m_s": {"900 K": 0.00014}, "undoped_conductivity_over_relaxation_time_by_axis_1e18_per_ohm_m_s": {"best conducting": {"900 K": 0.00017}, "second": {"900 K": 0.00014}, "third": {"900 K": 0.00011}}, "undoped_carriers_of_each_sign_per_cm3": {"900 K": 2000000000000000.0}, "fermi_level_above_the_conduction_band_bottom_eV": {"300 K": [-0.04, 0.03, 0.19, null], "600 K": [-0.15, -0.02, 0.18, null], "900 K": [-0.27, -0.09, 0.15, null]}, "conductivity_mass_in_electron_masses": {"300 K": [0.39, 0.4, 0.44, null], "600 K": [0.41, 0.42, 0.45, null], "900 K": [0.44, 0.44, 0.48, null]}, "seebeck_mass_in_electron_masses": {"300 K": [0.38, 0.38, 0.41, null], "600 K": [0.39, 0.39, 0.4, null], "900 K": [0.4, 0.4, 0.41, null]}, "highest_power_factor_over_relaxation_time_1e10_W_per_m_K2_s": {"300 K": 2.5, "600 K": 7.0, "900 K": 12}, "doping_at_that_power_factor_per_cm3": {"300 K": 2e+19, "600 K": 6e+19, "900 K": 1e+20}, "seebeck_coefficient_at_that_power_factor_microvolt_per_K": {"300 K": -132, "600 K": -136, "900 K": -145}, "gap_of_these_bands_eV": 1.76}, "ground_state": {"method": "r²SCAN", "program": "dft", "energy_above_hull_meV_per_atom": 0, "magnetic_order": "none"}, "notes_on_the_results": {"notes": ["The bands are r²SCAN's, corrected by a fit to HSE06's own levels at 37 k-points. Near the edges the fit misses a point that is left out of it by about 5 meV, on average.", "The bands have a gap of 1.76 eV, against a gap of 1.27 eV in r²SCAN with spin–orbit coupling.", "Within 0.3 eV of their bottom, the conduction bands have minima at Γ (one valley).", "The sums count the calculated bands' states within 1.2 eV of the band edges, with BoltzTraP2's limit on the Fermi function's argument (fd._FD_XMAX) set to 60. For the second set, our script finds the mean squared velocity at each energy in bins of 0.005 meV, on up to eight randomly shifted k-meshes.", "BoltzTraP2 interpolated the bands from 1,396 k-points that symmetry leaves distinct, and misses further points near the edges by about 1 meV. The crystal's lattice planes lie up to 9.2 Å apart, so each k-point near a band edge was put on a line of 16 across the zone, at right angles to those planes. As a check, the sums were repeated with lines of half as many, and with a Fourier series that is smoother from one line to the next, each time with other random shifts. That changes the given tables of Seebeck coefficients and conductivities by 1% or less, with a coefficient's size taken as at least 86 μV/K and at most 500.", "The undoped values hang on the gap, and the coefficient above all on the assumption that electrons and holes have the same relaxation time. At 900 K they hold only for a perfect crystal, since a real one's defects can outnumber so few carriers. At 300 and 600 K so few carriers cross the gap that they aren't given.", "A null Seebeck coefficient at one doping is where the Fermi level would lie over 0.5 eV beyond the gap, which wasn't calculated."]}, "run_times": {"this_property": ["r²SCAN+SOC single point with band energies, 5 runs (18 atoms, 32 k-points): from 20 s (bands at 7 k-points) to 71 s (bands at 58 k-points) on 16 vCPUs (AMD EPYC), summing to 3.8 min.", "Gaussian-process model of a hybrid's correction to the bands, 3 runs: 2 to 3 s each on 4 vCPUs (Intel Xeon), summing to 8 s.", "HSE06+SOC single point with band energies, 2 runs (18 atoms, 12 k-points, light settings): 2.2 min (bands at 12 k-points) and 3.0 min (bands at 18 k-points) on 16 vCPUs (AMD EPYC).", "r²SCAN+SOC single point with band energies, 12 runs (18 atoms, 32 k-points): from 62 s (bands at 102 k-points) to 2.6 min (bands at 101 k-points) on 16 vCPUs (Intel Xeon), summing to 23 min.", "BoltzTraP2, band interpolation and Boltzmann transport, 3 runs (18 atoms, 15 bands): from 30 s to 41 s (both of those: 1,396 irreducible k-points) on 4 vCPUs (Intel Xeon), summing to 1.8 min.", "BoltzTraP2, band interpolation and search for valleys (18 atoms, 15 bands, 186 irreducible k-points): 3 s on 4 vCPUs (Intel Xeon).", "Together these used 8.6 vCPU-hours."]}}